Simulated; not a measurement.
{"material": "Cmcm YGe(010) on P6/mmm NbB₂(10-11)", "family": "joints between two conductors", "design": {"substrate": "NbB2", "film": "YGe", "fit": 1}, "method": "One abrupt interface between two stoichiometric slabs in vacuum, at 0 K, with the film strained to the substrate. Indices are on the axes of each space group's standard setting. Each crystal was relaxed beforehand in r²SCAN+rVV10 in VASP. The learned potential PET-MAD ranked its faces and endings, and with D3 chose the arrangement, and but for magnetic metals and some other magnets set the film's thinning and inner displacements and each slab's far face, which DFT holds as they are. r²SCAN+rVV10 in our DFT code (PAW, 480 eV, dipole correction) relaxed up to 6 Å on each side of the interface, and the same atoms of each slab alone, for up to three pairs of endings. The values are those of the pair with the highest work of separation less the cost of its two cuts, which is the potential's less what the bare slabs gain in DFT.", "check_against_measurements": {"summary": "The works were compared with published values for 30 pairs. The 6 pairs of solid elements, whose values rest on estimated surface energies, were 0.27 J/m² off (root mean square), but the 24 of a metal on a carbide, nitride or boride, mostly measured as liquid drops and then raised by 28% (the median by which the solid metals' calculated surface energies exceed their liquids' measured surface tensions), were 1.3 J/m² too high on average, and their differences hardly beat predicting none (1.15 against 1.26 J/m²). The work functions of 41 faces, nearly all of elements, were 0.31 eV off, and 0.11 eV too low on average. Works between other compounds, and the distance, are unchecked. About a fifth of the library was added after this comparison: most of its magnets, ordered alloys and semimetals, every crystal of over 24 atoms, and those with Pr, Nd or a noble gas.", "properties": {"work of separation": {"bar": "missed, with an error in a change of 1.18 J/m², against a bar of 0.45 and 1.44 for predicting no change", "least_change_taken_as_resolved": "1.45 J/m²"}, "contact potential": {"bar": "missed, with an error in a change of 0.41 eV, against a bar of 0.30 and 0.82 for predicting no change", "least_change_taken_as_resolved": "0.45 eV"}}}, "warnings": ["Nothing tests how far the two crystals would react in time, or whether this interface could be grown. Other faces, endings or oxygen contents can give very different values."], "substrate": {"formula": "NbB2", "space_group": "P6/mmm", "lattice_lengths_A": [3.098, 3.098, 3.32], "face": "(10-11)", "cells_in_the_ending": 1, "outer_planes_before_relaxing": "B, Nb at 0.3 Å, B at 0.7 Å, B at 2.1 Å", "on_the_relaxed_bare_face": "each element's outermost atom lies at a depth of 0.0 Å for B and 0.4 Å for Nb", "bare_work_function_eV": 4.42}, "film": {"formula": "YGe", "space_group": "Cmcm", "lattice_lengths_A": [4.276, 10.685, 3.942], "face": "(010)", "cells_in_the_ending": 1, "outer_planes_before_relaxing": "Ge, Y at 0.6 Å, Y at 3.0 Å", "on_the_relaxed_bare_face": "each element's outermost atom lies at a depth of 0.0 Å for Ge and 0.2 Å for Y", "note": "The lattice lengths are the unstrained crystal's, and the bare levels the strained film's.", "bare_work_function_eV": 4.38}, "fit": "4 cells of YGe(010) on 5 of NbB₂(10-11), with [100] along [10-1-2], in 66.1 Å² and 138 atoms; the film is strained by −0.2% and −1.8% in the plane and +0.4% along its normal", "values": {"work_of_separation_J_per_m2": 2.71, "shortest_distance_across_A": 2.28, "contact_potential_eV": -0.04}, "standard_errors": {"work_of_separation_J_per_m2": 0.06, "contact_potential_eV": 0.88, "shortest_distance_across_A": 0.06}, "definitions": {"work_of_separation_J_per_m2": "The energy to part the interface into two relaxed slabs, with the film still strained.", "shortest_distance_across_A": "The shortest distance between an atom of the substrate and one of the film.", "contact_potential_eV": "The film's work function less the substrate's, on the bare faces that join.", "standard_errors": "Rough allowances for tied endings, a field in a slab, charge in r²SCAN's bands or a semimetal's gap on the k-mesh. They aren't statistical, and leave out the method's own error."}, "search": ["the learned potential PET-MAD, with D3's dispersion, relaxed 32 placings of 2 pairs of endings, and has a work of separation of 2.99 J/m² for this one", "NbB₂ ends, before relaxing and in one cell of its face, in B, Nb at 0.3 Å, B at 0.7 Å, B at 2.1 Å", "YGe ends, before relaxing and in one cell of its face, in Ge, Y at 0.6 Å, Y at 3.0 Å"], "other_endings": ["in the same DFT with YGe ending in Y, Ge at 0.6 Å, Ge at 2.4 Å, Y at 3.0 Å, which ranks 0.10 J/m² behind: contact potential −1.81 eV and work of separation 2.59 J/m², with a bare work function of 2.61 eV for YGe and Y–B nearest across (its joined cell's furthest atom, of B, moved 0.21 Å)", "another pair of endings ties with the first, in this ranking or in the potential's alone, so its values could have come first"], "bonding": "shortest distance across 2.28 Å (Ge–B, the film's atom first); contacts within 1.17 times their covalent radii and 0.7 Å of both atoms' shortest: Ge–B 3.0 per nm² at 2.28–2.32 Å, Y–B 12.1 per nm² at 2.56–2.88 Å, Ge–Nb 9.1 per nm² at 2.67–2.98 Å", "structure": {"cell_A": [[0.0, 8.537, 0.0], [-7.746, -4.268, 0.0], [0.0, 0.0, 40.32]], "symbols": "B Nb B B Nb B B Nb B B Nb B B Nb B B Nb B B Nb B B Nb B B Nb B B Nb B B Nb B B Nb B B Nb B B Nb B B Nb B B Nb B B Nb B B Nb B B Nb B B Nb B B Nb B B Nb B B Nb B B Nb B B Nb B B Nb B B Nb B B Nb B B Nb B B Nb B Ge Y Y Ge Ge Y Y Ge Ge Y Y Ge Ge Y Y Ge Ge Y Y Ge Ge Y Y Ge Ge Y Y Ge Ge Y Y Ge Ge Y Y Ge Ge Y Y Ge Ge Y Y Ge Ge Y Y Ge", "substrate_atoms": 90, "positions_from_the_learned_potential_A": [[-6.19, 1.91, 6.63], [-4.65, 0.12, 7.02], [-4.65, 2.54, 7.03], [-4.65, 3.64, 8.65], [-6.2, 1.81, 9.02], [-6.2, 4.22, 9.35], [-4.65, 1.08, 10.74], [-4.65, 3.49, 11.09], [-6.2, 1.62, 11.44], [-6.2, 2.75, 12.83], [-4.65, 0.89, 13.17], [-4.65, 3.31, 13.52], [-6.2, 0.14, 14.93], [-6.2, 2.57, 15.22], [-4.65, 0.7, 15.61], [-4.65, 1.81, 17.04], [-6.22, -0.03, 17.32], [-6.19, 2.39, 17.51], [-3.1, 1.91, 6.63], [-1.55, 0.12, 7.02], [-1.55, 2.54, 7.03], [-1.55, 3.64, 8.65], [-3.1, 1.81, 9.02], [-3.1, 4.22, 9.35], [-1.55, 1.08, 10.74], [-1.55, 3.49, 11.09], [-3.1, 1.62, 11.44], [-3.1, 2.75, 12.83], [-1.55, 0.89, 13.17], [-1.54, 3.3, 13.52], [-3.1, 0.14, 14.93], [-3.1, 2.56, 15.22], [-1.55, 0.7, 15.61], [-1.57, 1.82, 17.07], [-3.08, -0.03, 17.32], [-3.11, 2.39, 17.51], [-4.65, -2.35, 6.63], [-3.1, 4.39, 7.02], [-3.1, 6.81, 7.03], [-3.1, -0.63, 8.65], [-4.65, -2.46, 9.02], [-4.65, -0.05, 9.35], [-3.1, 5.35, 10.74], [-3.1, -0.78, 11.09], [-4.65, 5.89, 11.44], [-4.65, -1.52, 12.83], [-3.1, 5.15, 13.19], [-3.1, -0.98, 13.54], [-4.65, 4.42, 14.95], [-4.65, -1.72, 15.33], [-3.11, 4.99, 15.64], [-3.09, 6.09, 17.19], [-4.65, 4.21, 17.38], [-4.65, -1.88, 17.85], [-7.74, -2.35, 6.63], [-6.19, 4.39, 7.02], [-6.2, -1.72, 7.03], [-6.2, -0.63, 8.65], [-7.74, -2.46, 9.02], [-7.75, -0.05, 9.35], [-6.2, -3.19, 10.74], [-6.2, -0.78, 11.09], [-7.75, -2.64, 11.44], [-0.0, 2.75, 12.83], [-6.19, -3.39, 13.19], [-6.19, -0.98, 13.54], [-7.74, -4.12, 14.91], [-7.74, -1.72, 15.28], [-6.18, 4.99, 15.64], [-6.21, -2.45, 17.19], [-7.73, 4.26, 17.24], [-0.05, 2.4, 17.72], [-1.55, 6.18, 6.63], [-7.74, 0.12, 7.02], [-7.74, 2.54, 7.03], [-7.74, 3.64, 8.65], [-1.55, 6.07, 9.02], [-1.55, -0.05, 9.35], [-0.0, 5.35, 10.74], [-7.74, 3.49, 11.09], [-1.55, 5.89, 11.44], [-1.55, 7.02, 12.83], [-7.75, 0.89, 13.17], [-0.0, 7.57, 13.52], [-1.55, 4.42, 14.91], [-1.56, 6.82, 15.28], [-0.01, 4.97, 15.61], [-7.73, 1.82, 17.07], [-1.56, 4.26, 17.24], [-1.5, 6.67, 17.73], [-2.71, 1.7, 33.69], [-4.65, 3.83, 33.46], [-2.71, 1.7, 30.87], [-4.64, 3.83, 30.24], [-2.71, 3.83, 28.47], [-4.64, 1.7, 27.88], [-2.71, 3.83, 25.5], [-4.64, 5.97, 24.91], [-2.69, 1.69, 23.11], [-4.64, 3.83, 22.66], [-2.8, 5.83, 19.9], [-4.66, 3.81, 20.04], [-2.71, 5.97, 33.69], [-4.65, -0.44, 33.46], [-2.71, 5.97, 30.87], [-4.64, -0.43, 30.24], [-2.71, -0.44, 28.47], [-4.64, 5.97, 27.88], [-2.71, -0.43, 25.5], [-4.64, 1.7, 24.91], [-2.69, 5.98, 23.12], [-4.64, -0.43, 22.48], [-2.64, 1.92, 19.91], [-4.65, -0.4, 19.57], [-6.58, 1.7, 33.69], [-0.78, 8.1, 33.46], [-6.58, 1.7, 30.87], [-0.77, 8.1, 30.24], [-6.58, 3.83, 28.47], [-0.77, 5.97, 27.88], [-6.58, 3.83, 25.5], [-0.77, 1.7, 24.91], [-6.6, 1.7, 23.11], [-0.79, 8.1, 22.48], [-6.5, -2.7, 19.9], [-1.08, -0.47, 19.61], [-6.58, -2.57, 33.69], [-0.78, 3.83, 33.46], [-6.58, -2.57, 30.87], [-0.77, 3.83, 30.24], [-6.58, -0.44, 28.47], [-0.77, 1.7, 27.88], [-6.58, -0.43, 25.5], [-0.77, 5.97, 24.91], [-6.59, -2.56, 23.12], [-0.75, 3.83, 22.48], [-6.67, 1.91, 19.9], [-0.49, 3.8, 19.62]], "relaxed_positions_A": [[-6.19, 1.91, 6.63], [-4.65, 0.12, 7.02], [-4.65, 2.54, 7.03], [-4.65, 3.64, 8.65], [-6.2, 1.81, 9.02], [-6.2, 4.22, 9.35], [-4.65, 1.08, 10.74], [-4.65, 3.49, 11.09], [-6.2, 1.62, 11.44], [-6.2, 2.75, 12.83], [-4.65, 0.91, 13.17], [-4.65, 3.32, 13.53], [-6.19, 0.2, 14.91], [-6.2, 2.62, 15.24], [-4.64, 0.76, 15.61], [-4.63, 1.9, 17.06], [-6.18, 0.06, 17.23], [-6.17, 2.47, 17.56], [-3.1, 1.91, 6.63], [-1.55, 0.12, 7.02], [-1.55, 2.54, 7.03], [-1.55, 3.64, 8.65], [-3.1, 1.81, 9.02], [-3.1, 4.22, 9.35], [-1.55, 1.08, 10.74], [-1.55, 3.49, 11.09], [-3.1, 1.62, 11.44], [-3.1, 2.75, 12.83], [-1.55, 0.91, 13.17], [-1.55, 3.32, 13.53], [-3.09, 0.19, 14.93], [-3.09, 2.62, 15.24], [-1.54, 0.76, 15.61], [-1.55, 1.9, 17.07], [-3.09, 0.06, 17.32], [-3.1, 2.47, 17.55], [-4.65, -2.35, 6.63], [-3.1, 4.39, 7.02], [-3.1, 6.81, 7.03], [-3.1, -0.63, 8.65], [-4.65, -2.46, 9.02], [-4.65, -0.05, 9.35], [-3.1, 5.35, 10.74], [-3.1, -0.78, 11.09], [-4.65, 5.89, 11.44], [-4.65, -1.52, 12.83], [-3.09, 5.17, 13.17], [-3.1, -0.96, 13.55], [-4.64, 4.47, 14.94], [-4.63, -1.68, 15.3], [-3.09, 5.04, 15.67], [-3.09, 6.16, 17.22], [-4.66, 4.32, 17.37], [-4.66, -1.8, 17.82], [-7.74, -2.35, 6.63], [-6.19, 4.39, 7.02], [-6.2, -1.72, 7.03], [-6.2, -0.63, 8.65], [-7.74, -2.46, 9.02], [-7.75, -0.05, 9.35], [-6.2, -3.19, 10.74], [-6.2, -0.78, 11.09], [-7.75, -2.64, 11.44], [0.0, 2.75, 12.83], [-6.19, -3.37, 13.17], [-6.19, -0.96, 13.54], [-7.74, -4.07, 14.91], [-7.73, -1.66, 15.25], [-6.17, 5.04, 15.63], [-6.2, -2.37, 17.16], [-7.74, 4.34, 17.23], [-0.02, 2.47, 17.61], [-1.55, 6.18, 6.63], [-7.74, 0.12, 7.02], [-7.74, 2.54, 7.03], [-7.74, 3.64, 8.65], [-1.55, 6.07, 9.02], [-1.55, -0.05, 9.35], [0.0, 5.35, 10.74], [-7.74, 3.49, 11.09], [-1.55, 5.89, 11.44], [-1.55, 7.02, 12.83], [-7.75, 0.91, 13.17], [-0.0, 7.58, 13.54], [-1.55, 4.47, 14.94], [-1.56, 6.87, 15.3], [-0.01, 5.04, 15.62], [-7.73, 1.89, 17.12], [-1.52, 4.33, 17.33], [-1.5, 6.74, 17.8], [-2.94, 1.72, 33.74], [-4.87, 3.85, 33.5], [-2.93, 1.72, 30.91], [-4.87, 3.85, 30.29], [-2.93, 3.85, 28.51], [-4.87, 1.72, 27.93], [-2.93, 3.85, 25.54], [-4.87, 5.99, 24.96], [-2.93, 1.7, 23.17], [-4.88, 3.85, 22.65], [-3.0, 5.92, 19.95], [-4.96, 3.87, 19.98], [-2.94, 5.99, 33.74], [-4.87, -0.42, 33.5], [-2.93, 5.99, 30.91], [-4.87, -0.41, 30.29], [-2.93, -0.42, 28.51], [-4.87, 5.99, 27.93], [-2.93, -0.41, 25.54], [-4.87, 1.72, 24.96], [-2.93, 6.0, 23.16], [-4.87, -0.43, 22.53], [-2.95, 1.9, 20.04], [-4.81, -0.31, 19.55], [-6.81, 1.72, 33.74], [-1.0, 8.12, 33.5], [-6.8, 1.72, 30.91], [-0.99, 8.12, 30.29], [-6.8, 3.85, 28.51], [-0.99, 5.99, 27.93], [-6.8, 3.85, 25.54], [-0.99, 1.72, 24.96], [-6.8, 1.71, 23.16], [-0.99, 8.11, 22.53], [-6.73, -2.5, 19.9], [-1.2, -0.36, 19.59], [-6.81, -2.55, 33.74], [-1.0, 3.85, 33.5], [-6.8, -2.55, 30.91], [-0.99, 3.85, 30.29], [-6.8, -0.42, 28.51], [-0.99, 1.72, 27.93], [-6.8, -0.41, 25.54], [-0.99, 5.99, 24.96], [-6.81, -2.55, 23.16], [-0.98, 3.85, 22.62], [-6.97, 1.81, 19.9], [-0.96, 3.88, 19.94]], "largest_force_eV_per_A": 0.051}, "run_times": ["structure search with the learned potential PET-MAD and D3 (138 atoms): 241 s on 16 vCPUs (AMD EPYC).", "r²SCAN+rVV10 relaxation of a slab in our DFT code, 4 runs (48 to 138 atoms): 43 to 795 s each on 16 vCPUs (Intel Xeon).", "r²SCAN+rVV10 single point of a slab in our DFT code, 3 runs (48 to 138 atoms): 39 to 224 s each on 16 vCPUs (Intel Xeon).", "r²SCAN+rVV10 single point of a slab in our DFT code, 2 runs (48 to 138 atoms): 137 to 900 s each on 16 vCPUs (Intel Xeon).", "r²SCAN+rVV10 relaxation of a slab in our DFT code (48 atoms): 131 s on 16 vCPUs (Intel Xeon)."]}